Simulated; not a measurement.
{"formula": "CsAgCl2", "space_group": "P4/nmm", "property": "dielectric response", "method": {"name": "r²SCAN perturbation theory for the field, and r²SCAN+rVV10 finite displacements for the vibrations, at 0 K", "program": "dft", "known_error": "In our tests against measurements, in r²SCAN, electronic permittivities under 5, in transition metals' compounds, were typically 10% off (4 crystals), and static ones under 20 were 4% off (85, mostly measured at room temperature)."}, "notes": ["The indices and the reflectance, at normal incidence, hold well below the gap and above the vibrations, and the polarisability is by Clausius and Mossotti's relation. A single permittivity is a mean over directions, and the single index and the reflectance follow from the mean electronic permittivity. The principal indices are listed lowest first, and the birefringence is their spread.", "Tensors have x along a and y in the plane of a and b, and a Born tensor is that of the atom at its site's listed position, with a row for each direction of the field. An element's sites are numbered in the structure's order.", "The listed frequencies are harmonic, at Γ and transverse, with each degenerate set given once. Stability away from Γ wasn't calculated.", "The remaining notes are on the crystal's structure and ground state.", "r²SCAN+rVV10 puts Cu's and Ag's filled d levels too high, so such a compound's gap is typically 1 to 2 eV too narrow, and can close."], "structure": {"origin_choice": 2, "cell": {"a": 5.001, "c": 9.742}, "sites": [["Cs", "2c", 0.25, 0.25, 0.2917], ["Ag", "2c", 0.25, 0.25, 0.8976], ["Cl", "2a", 0.75, 0.25, 0], ["Cl", "2c", 0.25, 0.25, 0.6408]], "relaxed_in": "r²SCAN+rVV10", "starting_structure": "a calculated one from the Materials Project"}, "values": {"static_permittivity": 7.08, "electronic_permittivity": 3.05, "ionic_permittivity": 4.03, "refractive_index": 1.75, "principal_refractive_indices": [1.73, 1.756, 1.756], "birefringence": 0.025, "reflectance_below_the_gap": 0.074, "electronic_polarisability_Å3_per_formula_unit": 11.8, "static_permittivity_tensor": [[7.8, 0, 0], [0, 7.8, 0], [0, 0, 5.65]], "electronic_permittivity_tensor": [[3.08, 0, 0], [0, 3.08, 0], [0, 0, 2.99]], "born_charges_e": [{"site": "Cs", "mean": 1.31, "tensor": [[1.28, 0, 0], [0, 1.28, 0], [0, 0, 1.39]]}, {"site": "Ag", "mean": 1.16, "tensor": [[1.24, 0, 0], [0, 1.24, 0], [0, 0, 1.02]]}, {"site": "Cl1", "mean": -1.28, "tensor": [[-1.47, 0, 0], [0, -1.47, 0], [0, 0, -0.9]]}, {"site": "Cl2", "mean": -1.2, "tensor": [[-1.04, 0, 0], [0, -1.04, 0], [0, 0, -1.51]]}], "infrared_active_frequencies_cm-1": [37, 73, 81, 135, 148, 222], "permittivity_that_each_adds": [0.05, 0.45, 2.34, 0.28, 0.75, 0.15], "other_optical_frequencies_cm-1": [31, 54, 60, 76, 82, 85, 216, 231], "highest_polar_longitudinal_frequency_cm-1": 242}, "ground_state": {"method": "r²SCAN+rVV10", "program": "dft", "energy_above_hull_meV_per_atom": 0, "magnetic_order": "none"}, "notes_on_the_results": {"notes": ["Of the 4.03 that the ions add to the mean permittivity, 2.34 comes from the vibration at 81 cm⁻¹ (kinetic energy 75% Cl and 25% Cs), 0.75 from that at 148 cm⁻¹ (81% Cl and 19% Ag) and 0.45 from that at 73 cm⁻¹ (57% Cs, 30% Ag and 13% Cl). The polar vibrations' mean frequency, weighted by what each adds and taken over inverse squares, is 90 cm⁻¹. That leaves out those under 73 cm⁻¹, which together add only 0.05.", "The lowest optical vibration's kinetic energy is 79% Cs and 19% Cl, and the highest one's 85% Cl and 15% Ag.", "The structure's symmetry forbids piezoelectricity."]}, "run_times": {"this_property": ["r²SCAN+rVV10 finite-difference Γ-point phonons with their ground state (8 atoms, 75 k-points): 19 s on 16 vCPUs (AMD EPYC).", "r²SCAN DFPT permittivity and Born charges with their ground state (8 atoms, 75 k-points, further k-points of its own for the field's response): 10 s on 16 vCPUs (AMD EPYC).", "Together these used 7.7 vCPU-minutes."]}}